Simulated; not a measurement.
{"formula": "Rb2CdVCl6", "space_group": "Fm-3m", "property": "band gap", "method": {"name": "HSE06, without phonons or spin–orbit coupling", "program": "dft", "known_error": "In our tests on 44 magnetic insulators of 3d metals, HSE06 missed the measured gap, mostly an edge of absorption, by 0.7 eV on average, and was usually too wide."}, "notes": ["Whether the gap is direct is judged in the zone of the magnetic cell, which is twice as large as the crystal's primitive cell and folds its bands.", "Excitations within a partly filled d shell can absorb light far below this gap.", "The remaining notes are on the crystal's structure and ground state.", "r²SCAN+U+rVV10 can choose the wrong magnetic order, or give one to a crystal that really has none."], "structure": {"cell": {"a": 10.146}, "sites": [["Rb", "8c", 0.25, 0.25, 0.25], ["Cd", "4a", 0, 0, 0], ["V", "4b", 0.5, 0.5, 0.5], ["Cl", "24e", 0.2552, 0, 0]], "relaxed_in": "r²SCAN+U+rVV10 (U = 1 eV on V)", "starting_structure": "a calculated one from the Alexandria database"}, "values": {"band_gap_eV": 2.94, "gap_type": "direct", "least_direct_gap_eV": 2.94, "sizes_of_the_largest_moments_within_atomic_spheres_μB": {"V": 2.5}}, "ground_state": {"method": "r²SCAN+U+rVV10", "program": "dft", "energy_above_hull_meV_per_atom": 33, "band_gap_eV": 2.04, "magnetic_order": "antiferromagnetic"}, "notes_on_the_results": {"notes": ["The remaining notes are on the crystal's structure and ground state.", "The spins lie 7.2 Å or more apart and hardly couple, so they would be paramagnetic at all but the lowest temperatures."]}, "run_times": {"this_property": ["HSE06 single point with band energies (20 atoms, 18 k-points, bands at 4 k-points, spin-polarised): 62 s on 16 vCPUs (Intel Xeon)."]}}